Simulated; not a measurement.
{"formula": "CsLiTl2Br8", "space_group": "R32", "property": "electric field gradients and quadrupole couplings", "method": {"name": "r²SCAN+rVV10", "program": "dft", "known_error": "In our tests on 74 crystals, 83 quadrupole couplings of various elements lay typically 10% from the measured ones, and within 25% four times in five, though small ones can be far off."}, "notes": ["The gradients are for atoms at rest. Vzz is the tensor's principal value of largest size. A coupling is the size of eQVzz/h, for the isotope's tabulated quadrupole moment Q (Stone, IAEA, INDC(NDS)-0833, 2021). A site's number counts its element's sites in the structure's order.", "Spin–orbit coupling is left out, which can move the gradients at and beside Tl. In our tests it moved some heavy elements' by next to nothing, and Bi's in Bi₂Se₃ by over half.", "We haven't compared a gradient at Tl with measurement, so the known error doesn't cover it.", "The remaining notes are on the crystal's structure and ground state.", "The gap of a halide in r²SCAN+rVV10 is typically 25 to 35% too narrow, by our tests.", "With spin–orbit coupling a gap in r²SCAN+rVV10 is usually too narrow, so it needn't be nearer the real one than the gap without."], "structure": {"cell": {"a": 6.784, "c": 30.629}, "sites": [["Cs", "3a", 0, 0, 0], ["Li", "3b", 0, 0, 0.5], ["Tl", "6c", 0, 0, 0.2499], ["Br", "6c", 0, 0, 0.3346], ["Br", "18f", -0.0025, 0.3671, 0.2268]], "relaxed_in": "r²SCAN+rVV10", "starting_structure": "a calculated one from the Alexandria database"}, "values": {"sites": {"Cs": {"Vzz_1e21_V_per_m2": 0.7, "asymmetry": 0.0, "isotope": "133Cs", "quadrupole_coupling_size_MHz": 0.058, "highest_NQR_line_MHz": 0.012}, "Li": {"Vzz_1e21_V_per_m2": -0.047, "asymmetry": 0.0, "isotope": "7Li", "quadrupole_coupling_size_MHz": 0.046, "highest_NQR_line_MHz": 0.023}, "Tl": {"Vzz_1e21_V_per_m2": 0.8, "asymmetry": 0.0}, "Br1": {"Vzz_1e21_V_per_m2": 43.5, "asymmetry": 0.0, "Vzz_axis": "along c (towards a neighbouring Tl)", "isotope": "79Br", "quadrupole_coupling_size_MHz": 324, "highest_NQR_line_MHz": 162}, "Br2": {"Vzz_1e21_V_per_m2": 43.7, "asymmetry": 0.24, "Vzz_axis": "towards a neighbouring Tl", "isotope": "79Br", "quadrupole_coupling_size_MHz": 326, "highest_NQR_line_MHz": 165}}}, "ground_state": {"method": "r²SCAN+rVV10", "program": "dft", "energy_above_hull_meV_per_atom": 42, "magnetic_order": "none"}, "notes_on_the_results": {"notes": ["By Löwdin's projections, Br1's p orbital along the axis of Vzz holds 1.53 electrons, and the two across it 1.89 each on average; Br2's p orbital along the axis of Vzz holds 1.54 electrons, and the two across it 1.91 each on average. These counts move charge from anions to cations, so they compare only between sites with like neighbours, and to about 0.03 electron. In our tests such counts followed large changes of a gradient, but not always those of about 10%."]}, "run_times": {"this_property": ["r²SCAN+rVV10 single point with electric field gradients (12 atoms, 108 k-points): 23 s on 4 vCPUs (Intel Xeon).", "r²SCAN+rVV10 single point (12 atoms, 108 k-points): 26 s on 4 vCPUs (Intel Xeon).", "Together these used 3.3 vCPU-minutes."]}}